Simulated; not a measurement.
{"material": "amorphous SiO₂/largely crystalline HfO₂ with an oxide layer of 50% Ce and 50% Sn", "family": "dipole layers between amorphous silica and largely crystalline hafnia", "design": {"dopant": "Sn", "codopant": "Ce", "share": 50}, "added_cations_1e14_per_cm2": {"Ce": 3.63, "Sn": 3.63}, "method": "Learned potentials made this structure. NEP89 quenched the two films, and PET-MAD relaxed them, and then, with every mass set to 25 u, melted the middle of the stack at 5000 K, held it at 3200 K for 4.5 ps, cooled it to 1400 K in 9 ps and then to 100 K, and relaxed it. r²SCAN at 500 eV (PAW, Γ point, dipole correction) then relaxed it for up to 12 steps, towards 0.12 eV/Å. Atoms tagged 0 stayed where the potentials put them, and those tagged 2 moved as one body. The undoped stacks' and crystalline oxides' values were calculated beforehand in the DFT code, with the same PAW files. A threshold shift is the vacuum step of a blank, which is the same stack with a layer of HfO₂, less this stack's.", "check_against_measurements": "This method missed its check: for six elements, differences between mean shifts were 0.32 V off, where 0.25 was allowed and predicting no change gives 0.44. That supports a large change's direction, and not its size. The other quantities are unchecked. No measured shift was compared for Ce. No measured shift was compared for Sn.", "limits": "There is no silicon channel, gate metal or fixed charge, and the layer was put at the interface by hand. The potentials have no explicit long-range electrostatics. PET-MAD's energies favour large dipoles more than r²SCAN's do, so it probably exaggerates differences between layers. The slab's free faces can set its gap. The melt's height is fixed by an assumed volume for each oxide, which the added thickness mostly repeats.", "note": "This is one small glass. Its step scatters from glass to glass by 0.6 to 1.2 V, depending on the layer, so only the mean of many is a prediction. A state's shares are as the DFT code divides it among the atoms, and another division would give other shares.", "zero_of_the_shifts": "The blank only adds HfO₂ to HfO₂, which should shift nothing, yet its vacuum step lies 0.26 ± 0.05 V from that of the stack with no layer, for an unknown cause. So the zero of these shifts is unsure by about that much, and those from the blank were mostly more negative than the measured ones.", "threshold_shift_of_all_cells_V": {"mean": -0.331, "standard_error": 0.055, "cells": 119, "mean_from_the_stack_with_no_layer": -0.073}, "r2SCAN": {"vacuum_step_hafnia_less_silica_eV": -1.909, "slab_gap_eV": 1.302, "highest_filled_state_shares": {"O": 0.96, "Si": 0.0, "Hf": 0.04, "Ce": 0.0, "Sn": 0.0}, "lowest_empty_state_shares": {"O": 0.04, "Si": 0.0, "Hf": 0.0, "Ce": 0.96, "Sn": 0.0}, "threshold_shift_V": 0.338, "largest_force_left_eV_per_angstrom": 0.404, "dopants": {"Ce": {"effective_coordination_number": 3.99, "oxygen_bond_angstrom": 2.186, "share_of_its_oxygens_on_Si": 0.31, "share_of_its_oxygens_on_Hf": 0.56}, "Sn": {"effective_coordination_number": 4.63, "oxygen_bond_angstrom": 1.994, "share_of_its_oxygens_on_Si": 0.59, "share_of_its_oxygens_on_Hf": 0.29}}, "Si_O_Si_bridges": 37, "oxygens_on_one_Si": 22, "O_O_bonds": 0}, "structure_from_the_learned_potentials": {"cell_angstrom": [10.5, 10.5, 30.0], "elements": "O Si Si O O Si Si O O Si O O O O O O Si Si O O O O O Si O O O O O Si O O Si Si Si O O O O O Si O Si O O Si O Si O O O O O O Si Si Si O Si O Si O O O O O Si Si Si O O O O O O O Hf O O Hf Hf O Hf O Hf O O Hf O O O Hf O O Hf O Hf O O Hf O O O O Hf O O O Hf Hf O O O Hf O Hf O Hf O O O Hf O Hf O Hf O O O Hf O O Hf O O Hf O Hf O O O Hf O O Ce O O Ce O Sn Ce O O Sn O Sn O O O O O O Ce O O O O Sn", "tags": "011101101001001000001100111100000101100011010011010001100011010011011000122121121211212112122221111211222212211222212111211221121211122122112122111111111111111111111111", "positions_angstrom": [[3.617, 1.126, 7.614], [7.191, 3.241, 14.762], [7.228, 5.282, 17.16], [7.703, 0.764, 10.081], [2.63, 7.328, 5.787], [4.548, 3.56, 13.958], [1.201, 1.683, 11.145], [6.095, 4.151, 6.024], [8.771, 3.042, 14.353], [1.507, 3.139, 6.41], [9.418, 0.23, 6.241], [0.428, 6.139, 11.024], [2.141, 4.634, 6.171], [0.182, 6.115, 6.233], [6.099, 2.873, 10.384], [10.441, 2.784, 6.078], [6.279, 2.517, 6.215], [1.749, 6.162, 6.563], [7.219, 9.412, 7.093], [8.988, 1.961, 8.164], [2.388, 7.316, 12.631], [0.657, 2.943, 12.055], [2.459, 2.173, 5.513], [8.832, 9.543, 7.194], [4.734, 6.071, 19.649], [1.848, 8.185, 10.221], [9.054, 4.396, 10.5], [0.072, 8.346, 12.383], [9.32, 8.074, 6.798], [2.61, 7.685, 8.883], [4.846, 8.746, 6.554], [6.202, 2.205, 7.814], [6.778, 5.261, 7.015], [8.533, 9.588, 15.644], [9.443, 6.507, 7.169], [10.404, 1.203, 10.283], [5.686, 0.749, 11.775], [1.699, 2.822, 8.005], [9.465, 6.393, 8.801], [7.808, 2.2, 5.763], [1.165, 7.482, 11.533], [5.496, 6.482, 11.298], [3.26, 8.761, 6.331], [1.545, 0.518, 12.24], [5.09, 1.649, 5.498], [9.194, 1.832, 6.539], [2.52, 1.839, 10.148], [5.406, 9.725, 12.21], [9.324, 9.931, 8.692], [7.973, 2.192, 12.157], [3.969, 6.852, 9.197], [2.619, 8.9, 7.808], [6.53, 4.688, 8.515], [1.176, 0.783, 18.666], [6.874, 1.66, 11.133], [3.077, 2.262, 8.641], [6.088, 8.315, 7.46], [6.265, 6.781, 6.97], [9.439, 5.945, 10.328], [0.805, 3.486, 15.416], [3.602, 1.123, 5.983], [9.4, 0.181, 14.825], [8.343, 5.433, 6.67], [1.749, 6.509, 8.171], [6.717, 1.889, 15.497], [5.599, 9.16, 18.755], [5.746, 3.326, 8.892], [9.137, 0.88, 9.361], [5.083, 7.587, 10.172], [5.972, 8.356, 9.093], [3.092, 10.142, 5.48], [4.138, 3.494, 8.741], [8.392, 6.978, 11.021], [0.356, 7.861, 22.496], [0.405, 9.612, 24.451], [7.182, 9.379, 20.836], [1.771, 9.61, 22.976], [9.97, 9.121, 20.259], [8.784, 5.734, 17.28], [7.02, 2.604, 22.994], [8.496, 7.569, 20.586], [5.609, 0.858, 22.506], [0.535, 4.595, 20.268], [1.565, 4.106, 18.699], [9.612, 4.354, 24.086], [6.97, 9.515, 15.361], [8.464, 9.608, 24.516], [2.604, 2.483, 19.135], [9.363, 3.728, 19.972], [8.131, 4.353, 22.708], [1.79, 6.165, 20.887], [7.02, 6.104, 22.994], [3.207, 9.608, 24.51], [8.466, 6.108, 24.516], [1.771, 2.609, 22.973], [4.463, 3.418, 15.629], [2.475, 2.551, 15.373], [4.449, 0.072, 16.176], [7.098, 4.49, 15.767], [7.023, 9.606, 22.99], [3.767, 0.624, 19.381], [9.171, 8.074, 15.412], [5.65, 2.604, 24.467], [5.604, 4.353, 22.508], [1.77, 6.11, 22.976], [2.886, 7.861, 22.692], [6.77, 4.269, 18.41], [8.134, 7.856, 22.703], [9.61, 7.856, 24.086], [5.255, 1.729, 16.813], [10.045, 6.514, 19.791], [5.606, 7.849, 22.507], [8.464, 2.603, 24.52], [9.612, 0.857, 24.085], [5.651, 6.102, 24.467], [0.189, 0.547, 20.368], [0.354, 4.359, 22.495], [9.947, 2.065, 15.698], [1.376, 2.503, 20.822], [6.249, 6.558, 17.097], [0.407, 2.61, 24.452], [8.046, 2.682, 19.075], [7.203, 6.084, 20.916], [4.353, 4.358, 24.088], [5.649, 9.606, 24.457], [1.218, 7.892, 20.015], [1.322, 0.918, 15.562], [2.888, 0.858, 22.69], [3.125, 8.355, 19.164], [4.353, 7.857, 24.088], [3.183, 2.022, 17.221], [9.037, 2.445, 17.306], [5.687, 4.475, 20.347], [2.884, 4.362, 22.692], [0.406, 6.108, 24.453], [7.485, 9.994, 18.907], [0.359, 0.864, 22.494], [4.354, 0.856, 24.087], [6.891, 2.849, 20.79], [6.545, 1.219, 18.275], [8.137, 0.856, 22.7], [9.466, 7.567, 17.419], [3.208, 2.609, 24.503], [3.207, 6.111, 24.508], [4.363, 9.753, 20.589], [6.121, 3.548, 13.556], [3.479, 2.379, 13.638], [8.005, 7.284, 13.02], [7.969, 7.948, 18.718], [9.302, 3.638, 12.312], [2.373, 9.84, 17.277], [4.405, 9.626, 13.508], [3.799, 4.884, 13.441], [5.128, 8.884, 15.206], [8.812, 9.741, 17.257], [4.228, 6.665, 12.845], [0.804, 8.107, 17.995], [1.835, 9.693, 20.908], [6.841, 8.996, 12.452], [1.827, 8.874, 15.445], [8.75, 5.392, 13.184], [8.813, 0.892, 19.714], [1.059, 9.761, 13.803], [3.962, 8.039, 16.588], [5.593, 7.187, 14.164], [4.546, 8.827, 11.11], [4.215, 3.309, 19.829], [4.824, 7.358, 18.244]]}, "structure_after_r2SCAN": {"cell_angstrom": [10.5, 10.5, 30.0], "elements": "O Si Si O O Si Si O O Si O O O O O O Si Si O O O O O Si O O O O O Si O O Si Si Si O O O O O Si O Si O O Si O Si O O O O O O Si Si Si O Si O Si O O O O O Si Si Si O O O O O O O Hf O O Hf Hf O Hf O Hf O O Hf O O O Hf O O Hf O Hf O O Hf O O O O Hf O O O Hf Hf O O O Hf O Hf O Hf O O O Hf O Hf O Hf O O O Hf O O Hf O O Hf O Hf O O O Hf O O Ce O O Ce O Sn Ce O O Sn O Sn O O O O O O Ce O O O O Sn", "tags": "011101101001001000001100111100000101100011010011010001100011010011011000122121121211212112122221111211222212211222212111211221121211122122112122111111111111111111111111", "positions_angstrom": [[3.617, 1.126, 7.614], [7.654, 3.104, 14.916], [8.077, 5.115, 17.343], [7.764, 0.79, 10.131], [2.63, 7.328, 5.787], [4.967, 3.567, 14.344], [1.266, 1.61, 11.152], [6.095, 4.151, 6.024], [9.184, 2.935, 14.347], [1.507, 3.139, 6.41], [9.418, 0.23, 6.241], [0.581, 6.108, 11.011], [2.141, 4.634, 6.171], [0.182, 6.115, 6.233], [6.104, 2.861, 10.389], [10.441, 2.784, 6.078], [6.279, 2.517, 6.215], [1.749, 6.162, 6.563], [7.219, 9.412, 7.093], [8.988, 1.961, 8.164], [2.64, 7.123, 12.6], [0.76, 2.873, 12.075], [2.459, 2.173, 5.513], [8.832, 9.543, 7.194], [5.533, 5.814, 19.776], [1.928, 8.193, 10.26], [9.21, 4.372, 10.48], [0.382, 8.279, 12.522], [9.32, 8.074, 6.798], [2.61, 7.685, 8.883], [4.846, 8.746, 6.554], [6.202, 2.205, 7.814], [6.778, 5.261, 7.015], [9.108, 9.447, 15.529], [9.443, 6.507, 7.169], [10.449, 1.167, 10.297], [5.787, 0.73, 11.84], [1.699, 2.822, 8.005], [9.465, 6.393, 8.801], [7.808, 2.2, 5.763], [1.373, 7.399, 11.571], [5.538, 6.396, 11.222], [3.26, 8.761, 6.331], [1.668, 0.461, 12.266], [5.09, 1.649, 5.498], [9.194, 1.832, 6.539], [2.558, 1.792, 10.14], [5.582, 9.678, 12.221], [9.324, 9.931, 8.692], [7.994, 2.277, 12.191], [3.969, 6.852, 9.197], [2.619, 8.9, 7.808], [6.53, 4.688, 8.515], [2.004, 0.446, 18.902], [6.918, 1.688, 11.161], [3.077, 2.262, 8.641], [6.088, 8.315, 7.46], [6.265, 6.781, 6.97], [9.588, 5.92, 10.314], [1.335, 3.425, 15.656], [3.602, 1.123, 5.983], [9.877, 0.134, 14.76], [8.343, 5.433, 6.67], [1.749, 6.509, 8.171], [7.18, 1.723, 15.608], [6.288, 8.802, 18.9], [5.746, 3.326, 8.892], [9.169, 0.882, 9.363], [5.093, 7.572, 10.174], [5.972, 8.356, 9.093], [3.092, 10.142, 5.48], [4.138, 3.494, 8.741], [8.586, 6.962, 11.056], [1.248, 7.552, 22.63], [1.296, 9.303, 24.585], [7.921, 9.082, 20.945], [2.662, 9.301, 23.11], [10.793, 8.816, 20.553], [9.604, 5.664, 17.218], [7.911, 2.294, 23.128], [9.302, 7.282, 20.689], [6.5, 0.549, 22.64], [1.392, 4.24, 20.43], [2.462, 3.78, 18.863], [10.503, 4.045, 24.22], [7.632, 9.051, 15.053], [9.355, 9.299, 24.65], [3.54, 2.169, 19.305], [10.473, 2.877, 20.248], [9.022, 4.044, 22.842], [2.675, 5.846, 21.012], [7.911, 5.796, 23.128], [4.098, 9.299, 24.644], [9.357, 5.799, 24.65], [2.662, 2.3, 23.107], [4.952, 3.338, 16.01], [2.972, 2.428, 15.715], [5.31, -0.181, 16.442], [7.738, 4.204, 16.079], [7.914, 9.296, 23.124], [4.666, 0.363, 19.769], [10.021, 8.084, 15.289], [6.541, 2.295, 24.601], [6.495, 4.044, 22.642], [2.661, 5.801, 23.11], [3.777, 7.552, 22.826], [7.89, 4.176, 18.7], [9.025, 7.546, 22.837], [10.501, 7.548, 24.22], [5.897, 1.596, 17.1], [10.829, 6.087, 20.126], [6.497, 7.54, 22.641], [9.356, 2.294, 24.654], [10.503, 0.548, 24.219], [6.542, 5.793, 24.601], [0.937, 0.269, 20.533], [1.245, 4.05, 22.629], [10.463, 2.015, 15.65], [2.46, 2.237, 21.021], [7.054, 6.361, 17.293], [1.298, 2.301, 24.586], [8.902, 2.328, 19.222], [8.014, 5.778, 21.037], [5.244, 4.049, 24.222], [6.54, 9.297, 24.591], [1.972, 7.564, 20.202], [1.765, 0.84, 15.543], [3.779, 0.549, 22.824], [3.819, 8.009, 19.222], [5.244, 7.548, 24.222], [3.766, 1.508, 17.37], [9.708, 2.223, 17.359], [6.575, 4.216, 20.411], [3.775, 4.053, 22.826], [1.297, 5.799, 24.587], [8.146, 9.704, 18.982], [1.25, 0.554, 22.628], [5.245, 0.548, 24.221], [7.739, 2.584, 20.91], [7.309, 0.986, 18.409], [9.028, 0.547, 22.834], [10.205, 7.518, 17.282], [4.098, 2.3, 24.637], [4.098, 5.802, 24.642], [5.178, 9.3, 20.771], [6.508, 3.606, 13.876], [3.945, 2.348, 13.99], [8.302, 7.324, 13.033], [8.914, 7.764, 18.816], [9.427, 3.62, 12.291], [3.097, 9.543, 17.418], [4.708, 9.537, 13.628], [4.158, 4.872, 13.852], [5.668, 8.765, 15.197], [9.223, 9.518, 17.156], [4.492, 6.51, 12.895], [1.423, 7.911, 18.172], [2.683, 9.35, 21.043], [7.012, 8.941, 12.349], [2.464, 8.799, 15.607], [8.947, 5.352, 13.207], [9.591, 0.447, 19.714], [1.503, 9.649, 13.879], [4.663, 7.78, 16.649], [5.95, 7.078, 14.102], [4.64, 8.799, 11.178], [5.375, 2.987, 19.236], [5.487, 7.036, 18.298]]}, "run_times": ["melt and quench of 2 cells with the learned potential PET-MAD, 64 runs (168 atoms): 2,200 to 5,643 s each on 4 vCPUs (AMD EPYC, Intel Xeon).", "r²SCAN relaxation, 127 runs (168 atoms): 482 to 7,716 s each on 16 vCPUs (AMD EPYC, Intel Xeon).", "HSE06 single point, 4 runs (168 atoms): 494 to 1,278 s each on 16 vCPUs (AMD EPYC, Intel Xeon)."]}